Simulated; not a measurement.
{"formula": "CaCr2P2", "space_group": "I4/mmm", "property": "electric field gradients and quadrupole couplings", "method": {"name": "r²SCAN", "program": "dft", "known_error": "In our tests on 74 crystals, none a known magnet or with a U, 83 quadrupole couplings lay typically 10% from the measured ones, but small ones can be far off, and in four salts with nearly degenerate d orbitals Fe's Mössbauer splittings were mostly 1.6 to 3 times too large."}, "notes": ["The gradients are for atoms at rest. Vzz is the tensor's principal value of largest size. A coupling is the size of eQVzz/h, for the isotope's tabulated quadrupole moment Q (Stone, IAEA, INDC(NDS)-0833, 2021).", "The gradients are those of the magnetic state, whose order, uneven filling of the orbitals or slight distortion can give a site a gradient or an asymmetry that the structure's symmetry forbids. Where it makes a site's atoms differ, the largest is given. An NQR line leaves out the hyperfine field of that order, which would split it.", "The remaining notes are on the crystal's structure and ground state.", "r²SCAN can give a metal moments that are too large, or that the real one lacks, and can choose the wrong order.", "r²SCAN's large moments on Cr made several metals' volumes over 5% too large in our tests."], "caution": "Some of these results are doubtful; see the notes after them.", "values": {"sites": {"Ca": {"Vzz_1e21_V_per_m2": -1.14, "asymmetry": 0.0, "Vzz_axis": "along c", "isotope": "43Ca", "quadrupole_coupling_size_MHz": 1.13, "highest_NQR_line_MHz": 0.241}, "Cr": {"Vzz_1e21_V_per_m2": 3.23, "asymmetry": 0.0, "isotope": "53Cr", "quadrupole_coupling_size_MHz": 11.7, "highest_NQR_line_MHz": 5.86}, "P": {"Vzz_1e21_V_per_m2": 3.4, "asymmetry": 0.0}}}, "structure": {"cell": {"a": 3.897, "c": 11.399}, "sites": [["Ca", "2a", 0, 0, 0], ["Cr", "4d", 0, 0.5, 0.25], ["P", "4e", 0, 0, 0.3692]], "relaxed_in": "r²SCAN", "starting_structure": "a calculated one, made by putting other elements into a structure from the Materials Project or the Crystallography Open Database and relaxing it with the learned potential PET-OMat"}, "ground_state": {"method": "r²SCAN", "program": "dft", "energy_above_hull_meV_per_atom": 0, "magnetic_order": "antiferromagnetic"}, "notes_on_the_results": {"notes": ["At Cr and P, a coarser mesh of k-points may change the gradient by up to a quarter, or by 0.04 × 10²¹ V/m² where it is small."]}, "run_times": {"this_property": ["r²SCAN single point with electric field gradients, 2 runs (10 atoms, spin-polarised): 32 s (1,024 k-points) and 52 s (2,250 k-points) on 16 vCPUs (AMD EPYC)."]}}